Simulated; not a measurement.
{"formula": "NiAl", "space_group": "Pm-3m", "property": "the elastic constants, and the bulk, shear and Young's moduli, in HSE06+D3", "method": {"name": "small strains in HSE06, starting from the crystal as relaxed in HSE06+D3", "program": "dft", "run_in": "HSE06+D3", "as_run": ["The DFT code strained the relaxed crystal in HSE06+D3. Its stresses are corrected for a coarse k-mesh by runs of r²SCAN+rVV10. r²SCAN has next to no gap there, so that correction is rough."], "in_general": "The crystal is relaxed in HSE06, with D3 dispersion if its ground state is in HSE06+D3 or has layers, chains or molecules, and strained slightly along each independent direction, in its magnetic order. Each cell's atoms are relaxed on a coarse k-mesh, and r²SCAN's change of stress on a fine one corrects for that, except in magnetic, correlated or nearly gapless insulators. The moduli are Hill's means at 0 K. The DFT code relaxes the crystal and each strained cell's atoms, and gives the stresses. Our own scripts combine them and fit the constants."}, "caution": "Some of these results are doubtful; see the notes after them.", "values": {"bulk_modulus_in_HSE06+D3_in_GPa": 191, "shear_modulus_in_HSE06+D3_in_GPa": 96, "Young's_modulus_in_HSE06+D3_in_GPa": 247}, "structure": {"cell": {"a": 2.823}, "sites": [["Ni", "1a", 0, 0, 0], ["Al", "1b", 0.5, 0.5, 0.5]], "relaxed_in": "HSE06+D3", "starting_structure": "a measured one from the Crystallography Open Database"}, "notes_on_the_results": {"notes": ["The DFT code strained the relaxed crystal in HSE06+D3. Its stresses are corrected for a coarse k-mesh by runs of r²SCAN+rVV10. r²SCAN has next to no gap there, so that correction is rough.", "Elastic constants in GPa (atoms relaxed under strains of about 2%): C₁₁ = 264, C₁₂ = 154, C₄₄ = 140.", "A polycrystal, by Hill's mean: bulk modulus 191 GPa, shear modulus 96.1 GPa, Young's modulus 247 GPa, Poisson's ratio 0.28.", "With 2,916 k-points on the coarse mesh in place of 2,048, the bulk and shear moduli are 191 and 90.7 GPa, and single strains' stiffnesses move by up to 14%.", "Held at the hybrid's lattice and not its own, and with its atoms relaxed, r²SCAN+rVV10 gives a bulk modulus of 211 GPa and a shear modulus of 97.1 GPa."], "on_the_method": {"caveats": ["With 2,916 k-points on the coarse mesh in place of 2,048, the bulk and shear moduli are 191 and 90.7 GPa, and single strains' stiffnesses move by up to 14%."]}}, "run_times": {"this_calculation": ["r²SCAN+rVV10 relaxation in a fixed cell for the elastic constants, 3 runs (2 atoms, 29×29×29 k-mesh, 1 step): 4 to 23 s each on 16 vCPUs, summing to 46 s.", "HSE06+D3 relaxation in a fixed cell for the elastic constants, 2 runs (2 atoms, 2,048 k-points, 1 step): 50 to 60 s each on 16 vCPUs (AMD EPYC).", "r²SCAN+rVV10 single point for the elastic constants, 4 runs (2 atoms): from 3 s (2,048 k-points) to 8 s (2,916 k-points) on 4 vCPUs, summing to 22 s.", "r²SCAN+rVV10 single point for the elastic constants, 2 runs (2 atoms, 29×29×29 k-mesh): 5 to 7 s each on 16 vCPUs (AMD EPYC).", "HSE06+D3 single point for the elastic constants, 2 runs (2 atoms, 2,916 k-points): 96 s to 1.7 min each on 16 vCPUs (Intel Xeon).", "Together these used 1.7 vCPU-hours."]}}